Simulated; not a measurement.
{"formula": "BaCu4S3", "space_group": "Cmcm", "property": "point defect", "of": {"defect": "Ba on Cu's site", "site": ["Cu", "8f", 0, 0.092, 0.5218]}, "method": {"name": "r²SCAN supercell at one k-point, searched from several starting structures in PBEsol, corrected for its size, and set against HSE06's band edges", "program": "VASP 6.6.1, with our DFT code for the band edges and the permittivity, and pydefect 0.10.1 for the correction", "known_error": "This sort of defect wasn't checked systematically, but donors' levels deeper than 0.1 eV were 0.4 eV from measured ones on average, and anion vacancies' 0.6 eV; formation energies were 0.5 eV off for Schottky and Frenkel pairs, nearly all in halides, and a like calculation of neutral oxygen vacancies was 0.8 eV off."}, "notes": ["Only the nearest neighbours are listed, so longer bonds may be left out.", "The remaining notes are on the crystal's structure and ground state.", "r²SCAN puts Cu's and Ag's filled d levels too high, so such a compound's gap is typically 0.6 to 1.1 eV too narrow, and can close."], "caution": "Some of these results are doubtful; see the notes after them.", "structure": {"cell": {"a": 3.93, "b": 14.476, "c": 10.099}, "sites": [["Ba", "4c", 0, 0.2544, 0.25], ["Cu", "8f", 0, 0.092, 0.5218], ["Cu", "8f", 0, 0.5026, 0.1267], ["S", "4c", 0, 0.9422, 0.25], ["S", "8f", 0, 0.3504, 0.5513]], "relaxed_in": "r²SCAN", "starting_structure": "a measured one from the Crystallography Open Database"}, "values": {"stable_charges": null, "transition_levels": null, "formation_energy_with_fermi_level_at_valence_band_top_eV": null, "formation_energy_with_fermi_level_in_mid_gap_eV": null}, "ground_state": {"method": "r²SCAN", "program": "our DFT code", "energy_above_hull_meV_per_atom": 9, "magnetic_order": "none"}, "notes_on_the_results": {"notes": ["Charges from +1 to −1 were calculated, in a supercell of 80 atoms whose images lie 10.1 Å apart. There, at one mean-value k-point, away from Γ, VASP relaxed twelve defect structures with PBEsol, and then, with r²SCAN, the best at each charge that the defect held. A relaxation stops, often at its first step in the second functional, once it is predicted to gain under 4 meV more in the first or 8 meV in the second, and that gain is counted. One that runs out of steps may have up to 50 meV left. The size correction (after Kumagai and Oba) uses a static permittivity of 14 to 29 by axis, from our DFT code's perturbation theory with r²SCAN. That functional gives this crystal a direct gap of only 0.46 eV, so the permittivity is a rough one, from a coarse k-mesh that avoids the points of high symmetry. Of two sites it is on the one that is lowest at a charge of +1, by 0.50 eV in PBEsol. Its other charges were started only there, and on another site its levels may differ.", "The band edges are HSE06's, by our DFT code, 0.9 eV apart. Aligned by the mean electrostatic potential, HSE06's valence-band top lies 0.63 eV below r²SCAN's, and its conduction-band bottom 0.08 eV above r²SCAN's, whose gap is 0.18 eV with the supercell's settings. Unless it is said below, a deep level stays put while those edges move, so its depth changes by that edge's shift.", "The defect's levels aren't settled, since the perfect crystal itself gains by the distortion that the defect sets off.", "What follows is what came out all the same, and none of it is settled. Started from the distortion around one of the defect's states, the perfect supercell falls by 0.10 eV in PBEsol, and each state's energy may hold a gain of that kind. As the Fermi level rises through the gap, the defect's charge goes from +1 to 0. (+1/0) is shallow: no deeper state of its electron was found, and a hydrogen-like model with a calculated band mass of 0.3 free-electron masses binds it by roughly 0.01 eV.", "At a charge of +1, it has 6 S at 2.98 to 3.24 Å and 5 Cu at 3.00 to 3.37 Å, where Cu had 3 S at 2.26 to 2.36 Å and 5 Cu at 2.62 to 2.79 Å, and lies 1.0 Å off the site, and 5 Cu atoms have moved 1.0 to 1.3 Å off their sites.", "Formation energy, not settled: 1.84 eV with the Fermi level in mid-gap (1.40 eV at the valence-band top and 2.27 eV at the conduction-band bottom), under the conditions of growth that favour the defect most, with chemical potentials, counted from the elements at 0 K, of −4.19 eV for Ba and 0.00 eV for Cu, in equilibrium with elemental Cu, solid BaCu₃S₃ from Alexandria and solid BaCu₂S₂ from our own calculations. Under the conditions that favour it least, it costs 0.18 eV more. These energies put the crystal 9 meV per atom above its competing phases of other formulas, which is within the functional's error, so it is taken as level with them, which narrows the chemical potentials' range or fixes them."]}, "run_times": {"this_property": ["Our DFT code, r²SCAN single point (16 atoms, 48 k-points): 18 s on 4 vCPUs (AMD EPYC).", "Our DFT code, HSE06 single point with band energies (16 atoms, 81 k-points, bands at 1 k-point): 3.9 min on 16 vCPUs (AMD EPYC).", "Our DFT code, HSE06 single point (16 atoms, 81 k-points): 3.2 min on 16 vCPUs (AMD EPYC).", "Our DFT code, r²SCAN single point with band energies (16 atoms, 81 k-points, bands at 4 k-points): 20 s on 4 vCPUs (AMD EPYC).", "Our DFT code, r²SCAN DFPT permittivity and Born charges with their ground state (16 atoms, 48 k-points): 6.2 min on 16 vCPUs (AMD EPYC).", "Our DFT code, r²SCAN DFPT Γ-point phonons with their ground state (16 atoms, 48 k-points): 50 min on 16 vCPUs (AMD EPYC).", "pydefect, finite-size charge corrections, 12 runs: 2 to 3 s each on 4 vCPUs, summing to 26 s.", "Its runs, timed or not, include those on the perfect crystal, and any on an element, but not those behind its hull of competing phases."]}}